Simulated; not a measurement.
{"formula": "Ti2N", "space_group": "P4_2/mnm", "property": "a calculation that gave no result", "of": {"calculation": "a core-hole calculation", "settings": {"element": "N", "functional": "hse06"}}, "method": {"name": "a core-hole calculation in HSE06, for the crystal as relaxed in r²SCAN", "program": "dft"}, "structure": {"cell": {"a": 4.935, "c": 3.022}, "sites": [["Ti", "4f", 0.2968, 0.2968, 0], ["N", "2a", 0, 0, 0]], "relaxed_in": "r²SCAN", "starting_structure": "a measured one from the Crystallography Open Database"}, "ground_state": {"method": "r²SCAN", "program": "dft", "energy_above_hull_meV_per_atom": 0, "magnetic_order": "none"}, "notes_on_the_results": {"notes": ["The DFT code gave no binding energy, since with the hole the supercell's moments or occupations changed by more than it allows for a hole."]}, "run_times": {"this_calculation": ["HSE06 single point (6 atoms, 600 k-points): 63 s on 16 vCPUs (AMD EPYC).", "HSE06 ΔSCF core-level binding energy from a ground state and a spin-polarised core-hole run, with its final state rejected (48 atoms, 75 k-points): 95 min on 32 vCPUs (Intel Xeon).", "Together these used 51 vCPU-hours."]}}